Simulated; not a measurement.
{"formula": "Ag5PSe4Cl2", "space_group": "Amm2", "property": "refractive index and optical absorption", "method": {"name": "r²SCAN by independent particles, moved to HSE06's gap, without excitons, local fields, phonons or spin–orbit coupling", "program": "dft", "known_error": "In our tests on 54 crystals with direct gaps over 1.2 eV, it missed the refractive index measured below the gap by 3% on average, while Abbe numbers were about a quarter too high, and absorption near the edge was often only half the measured."}, "notes": ["Local fields, which are strong in a molecule or a molecular ion, would lower the index most along its bonds, and can halve the birefringence.", "The onsets share the error of HSE06's gap. In our tests on 80 compounds of Cu or Ag, HSE06 missed the measured gap by 0.35 eV on average, and was usually too narrow.", "The remaining notes are on the crystal's structure and ground state.", "r²SCAN puts Cu's and Ag's filled d levels too high, so such a compound's gap is typically 0.6 to 1.1 eV too narrow, and can close."], "caution": "Some of these results are doubtful; see the notes after them.", "structure": {"cell": {"a": 7.696, "b": 11.713, "c": 6.28}, "sites": [["Ag", "2a", 0, 0, 0], ["Ag", "8f", 0.2696, 0.2001, 0.4756], ["P", "2b", 0.5, 0, 0.0769], ["Se", "4c", 0.2603, 0, 0.276], ["Se", "4e", 0.5, 0.1508, 0.8556], ["Cl", "4d", 0, 0.1704, 0.7248]], "relaxed_in": "r²SCAN", "starting_structure": "a calculated one, made by putting other elements into a structure from the Materials Project or the Crystallography Open Database and relaxing it with the learned potential PET-OMat"}, "values": {"refractive_index_at_long_wavelengths": 2.52, "electronic_permittivity": 6.37, "refractive_index_at_589_nm": 2.8, "refractive_index_at_589_nm_by_polarisation": {"along a": 2.75, "along b": 2.91, "along c": 2.73}, "birefringence_at_long_wavelengths": 0.079, "birefringence_at_589_nm": 0.181, "abbe_number": null, "onset_of_direct_absorption_at_1_per_μm_eV": 2.27, "onset_above_band_gap_eV": 0.44, "onset_of_direct_absorption_at_10_per_μm_eV": 2.84, "direct_absorption_at_589_nm_per_μm": 0.011, "efficiency_of_an_ideal_solar_cell_0.5_μm_thick_by_direct_absorption_percent": 13.2}, "ground_state": {"method": "r²SCAN", "program": "dft", "energy_above_hull_meV_per_atom": 0, "magnetic_order": "none"}, "notes_on_the_results": {"notes": ["Every transition is moved up by 0.67 eV, which makes the least direct gap 2.10 eV, as in HSE06. The band gap in HSE06 is 1.83 eV, and without phonons nothing is absorbed between the two.", "The transition across r²SCAN's least direct gap, at Γ, is forbidden or nearly so: its Kane energy 2|p|²/m is under 0.01 eV. The first transition at that point whose mean Kane energy is 1 eV or more lies 0.10 eV higher.", "Some polarisation reaches 1 per μm at 2.21 eV, and at 2.46 eV all of them do, a spread of 0.25 eV. By axis, it is first reached at 2.43 eV along a, 2.21 eV along b and 2.46 eV along c.", "Up to 9 eV, the mean ε₂, smoothed by 0.1 eV, has peaks of 9.0 at 4.3 eV and 6.4 at 8.3 eV.", "Light of 589 nm lies above the direct gap, so the index there is the real part of a complex one, which we haven't tested and which can change fast with the wavelength. The mean index rises by 0.2929 from 656 to 486 nm, for an Abbe number of 6.1, which doesn't count, since the crystal absorbs at or near those wavelengths.", "Sunlight (AM1.5G) offers 18.7 mA/cm² above the band gap of 1.83 eV, of which a film 500 nm thick on a mirror, with no reflection at its front, absorbs 9.5 by direct transitions. With only the radiative loss of a perfect absorber with that gap, a film's efficiency would be 13.2%."]}, "run_times": {"this_property": ["HSE06 single point with band energies (12 atoms, 90 k-points, bands at 6 k-points): 34 s on 16 vCPUs (AMD EPYC).", "r²SCAN single point with independent-particle optics (12 atoms, 72 k-points, 36-point k-mesh for the optics, 142 bands, k·p interpolation between the k-points): 87 s on 4 vCPUs (Intel Xeon).", "r²SCAN single point with independent-particle optics (12 atoms, 72 k-points, 1 k-point for the optics, 18 empty bands): 46 s on 4 vCPUs (Intel Xeon).", "Together these used 18 vCPU-minutes."]}}